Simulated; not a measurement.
{"formula": "C7H6AgNO2", "space_group": "Pna2_1", "property": "relaxed structure and formation energy", "method": {"name": "r²SCAN+rVV10", "program": "dft", "known_error": "On molecular and organic crystals with hydrogen in our tests, none with a Hubbard U, it put 14 formation energies 0.1 eV per atom below their measured enthalpies, and made volumes 5% too small, on average. Its competing phases and elements may have used any of our builds. Put on one zero, their energies agreed within 0.13 meV per atom in nine of ten, but about one magnetic run in fifty ended in another state."}, "notes": ["The hull is built from a list of measured and predicted phases of these elements, in the same method. Most of those were relaxed by a learned potential and then loosely by DFT, which in a few left the potential's cell as it was.", "In our tests the cohesive energies of 22 transition metals missed by 0.4 eV per atom on average, and a compound carries its elements' errors in proportion.", "The formation energy leaves out zero-point energy, which matters with so much hydrogen, and in our tests those of compounds rich in N–H bonds lay 0.06 to 0.19 eV per atom below their measured enthalpies.", "An organic compound can lie far above the hull and still keep, since its bonds change only over high barriers.", "The groups are judged by their atoms' distances, and leave out bonds to metals.", "A label such as C1 counts that element's sites, in the structure's order.", "The formation energy is relative to fcc Ag, graphite, O₂ molecules, N₂ molecules and H₂ molecules.", "Our list of phases has no other structure of this formula, so none was compared.", "r²SCAN+rVV10 puts Cu's and Ag's filled d levels too high, so such a compound's gap is typically 0.6 to 1.1 eV too narrow, and can close."], "structure": {"cell": {"a": 5.838, "b": 23.654, "c": 4.854}, "sites": [["Ag", "4a", 0.2099, 0.2329, 0.025], ["C", "4a", 0.015, 0.0958, 0.0796], ["C", "4a", 0.0478, 0.8656, 0.7838], ["C", "4a", 0.0928, 0.4144, 0.3336], ["C", "4a", 0.1327, 0.9474, 0.5035], ["C", "4a", 0.1541, 0.3309, 0.6346], ["C", "4a", 0.1547, 0.4527, 0.1314], ["C", "4a", 0.237, 0.3702, 0.413], ["O", "4a", 0.036, 0.6603, 0.2424], ["O", "4a", 0.2145, 0.7893, 0.1972], ["N", "4a", 0.109, 0.1782, 0.3551], ["H", "4a", 0.0338, 0.2023, 0.5058], ["H", "4a", 0.0704, 0.5815, 0.9383], ["H", "4a", 0.0374, 0.486, 0.0723], ["H", "4a", 0.0821, 0.9767, 0.3428], ["H", "4a", 0.1795, 0.1011, 0.9782], ["H", "4a", 0.2567, 0.1622, 0.4386]], "relaxed_in": "r²SCAN+rVV10", "before_relaxation": {"source": "a measured one from the Crystallography Open Database", "space_group": "Pna2_1", "cell": {"a": 5.949, "b": 24.227, "c": 4.904}, "sites": [["Ag", "4a", 0.1999, 0.2315, 0], ["C", "4a", 0.0096, 0.0971, 0.0841], ["C", "4a", 0.0527, 0.8641, 0.7797], ["C", "4a", 0.1017, 0.4141, 0.3408], ["C", "4a", 0.1299, 0.9466, 0.5225], ["C", "4a", 0.1554, 0.3294, 0.6251], ["C", "4a", 0.1627, 0.4522, 0.1505], ["C", "4a", 0.2407, 0.3691, 0.413], ["O", "4a", 0.0353, 0.663, 0.2237], ["O", "4a", 0.2161, 0.7898, 0.1891], ["N", "4a", 0.0986, 0.1805, 0.3376], ["H", "4a", 0.0336, 0.2023, 0.4634], ["H", "4a", 0.0369, 0.5822, 0.9266], ["H", "4a", 0.0677, 0.4814, 0.1072], ["H", "4a", 0.0849, 0.9726, 0.3941], ["H", "4a", 0.1465, 0.1007, 0.9942], ["H", "4a", 0.2233, 0.1662, 0.4137]]}}, "values": {"formation_energy_eV_per_atom": -0.244, "energy_above_hull_meV_per_atom": 203, "cohesive_energy_eV_per_atom": 5.05, "band_gap_eV": 2.66, "gap_is_direct": true, "least_direct_gap_eV": 2.66, "density_g_per_cm3": 2.42, "volume_Å3_per_atom": 9.86, "magnetic_order": "none", "covalent_groups_of_non_metals_per_formula_unit": {"C7H6NO2": 1}, "dimensions_of_bonding": 2, "is_polar": true, "nearest_neighbours_Å": {"N–H": 1.02, "C–H": 1.08, "C–O": 1.24, "C–C": 1.38, "Ag–O": 2.12}, "neighbours": {"Ag": "2 O at 2.12 and 2.65 Å, 1 N at 2.14 Å and 2 Ag at 3.03 Å [AgO₂N, flat, with angles of 84, 99 and 176°; 1 more O at 2.99 Å]", "C1, C3, C4 and C6": "1 H at 1.08 to 1.09 Å and 2 C at 1.38 to 1.40 Å (C–C–C 119 to 122°)", "C2": "2 C at 1.40 and 1.41 Å and 1 N at 1.42 Å", "C5": "2 O at 1.24 and 1.28 Å (124° apart) and 1 C at 1.50 Å", "C7": "3 C (1 at 1.40, 1 at 1.41 and 1 at 1.50 Å)", "O1": "1 C at 1.24 Å and 1 Ag at 2.65 Å (C–O–Ag 127°)", "O2": "1 C at 1.28 Å and 1 Ag at 2.12 Å (C–O–Ag 122°)", "N": "2 H at 1.02 and 1.03 Å (106° apart), 1 C at 1.42 Å and 1 Ag at 2.14 Å (C–N–Ag 116°)", "H1": "1 N at 1.03 Å, facing 1 O at 1.73 Å (N–H···O 143°)", "H2, H3, H4 and H5": "1 C at 1.08 to 1.09 Å", "H6": "1 N at 1.02 Å, facing 1 O at 1.91 Å (N–H···O 148°)"}, "lowest_mixture_of_other_formulas": [{"formula": "C", "share_of_atoms": 0.397}, {"formula": "(NH4)2CO3·H2O", "space_group": "Pnma", "share_of_atoms": 0.25, "formation_energy_eV_per_atom": -0.855, "structure_is_from": "OQMD"}, {"formula": "NH3·H2O", "space_group": "Pbca", "share_of_atoms": 0.206, "formation_energy_eV_per_atom": -0.675}, {"formula": "H2O", "space_group": "R-3", "share_of_atoms": 0.088, "formation_energy_eV_per_atom": -1.067, "structure_is_from": "the Materials Project"}, {"formula": "Ag", "share_of_atoms": 0.059}], "energy_above_that_mixture_meV_per_atom": 203}, "measured": ["Measured at 292 K: a = 5.949 Å, b = 24.227 Å and c = 4.904 Å (Hu et al., Acta Crystallographica E, 2006; COD 2210259). The relaxed volume is 5.2% smaller. In the measured cell, the relaxed fractional coordinates put every atom but H within 0.13 Å of its measured place, and every H within 0.29 Å. A measured place of H is often rough, above all where it was found with X-rays, which hardly see H and put it too near the atom that it is bonded to."], "notes_on_the_results": {"notes": ["DFT reaches this structure both by itself and after a learned potential has taken the relaxation's first steps. No distortion of lower symmetry was looked for, except any that an order of spins or orbitals brings, so the crystal may be unstable against one.", "Its volume ends 5% smaller than in the measured structure from which it began. The calculation leaves out thermal and zero-point expansion.", "The strongest bonds, judged by their lengths, form layers, and the shortest contact between those is H–H at 2.36 Å. Between atoms other than H it is C–C at 3.75 Å.", "No moments survive from a start with parallel spins.", "The band gap is direct, at Γ. The conduction bands are as low at a point near k = (0.33, 0, 0), to within 0.01 eV. Here k is in the reciprocal axes of the conventional cell."]}, "run_times": {"relaxation_and_ground_state": ["The learned potential PET-MAD, first guess at the structure, which DFT may not use (68 atoms): 22 s on 4 vCPUs (Intel Xeon).", "r²SCAN+rVV10 single point, 2 runs (68 atoms, 18 k-points, spin-polarised): 14 to 26 s each on 16 vCPUs (AMD EPYC).", "r²SCAN+rVV10 relaxation, 4 runs (68 atoms): from 25 s (12 k-points, 7 steps) to 62 s (18 k-points, 14 steps) on 16 vCPUs (AMD EPYC), summing to 2.5 min.", "r²SCAN+rVV10 single point with band energies, 2 runs (68 atoms, 18 k-points): 28 s (bands at 22 k-points) and 45 s (bands at 59 k-points) on 16 vCPUs (AMD EPYC).", "Together these used 71 vCPU-minutes."]}}